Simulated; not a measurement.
{"formula": "Ca4CoO6", "space_group": "R-3c", "property": "altermagnetism and spin splitting", "method": {"name": "r²SCAN+U (U = 2.3 eV on Co)", "program": "dft", "known_error": "Its classing of a given order agreed with a second analysis for all 137 antiferromagnets in our tests, and r²SCAN overstated the largest splitting by 40% in the one metal that we set against photoemission (Yang et al., arXiv:2405.12575)."}, "notes": ["These values belong to the calculated collinear order, which may well not be the real one, and another order would have others.", "A mean splitting is over a k-mesh with points where symmetry allows no splitting, which in our tests made it typically 5% too low, and can hide most of a small one.", "The remaining notes are on the crystal's structure and ground state.", "In our tests on oxides, the gap in r²SCAN with a U missed measured ones by 0.5 eV on average, and was about as often too wide as too narrow.", "r²SCAN+U can choose the wrong magnetic order, or give one to a crystal that really has none."], "caution": "Some of these results are doubtful; see the notes after them.", "values": {"is_altermagnet": true, "largest_spin_moment_within_a_sphere_μB": 1.06, "wave_type": "g", "mean_splitting_in_the_top_1_eV_of_filled_states_eV": 0.021, "mean_splitting_in_the_bottom_1_eV_of_empty_states_eV": 0.022, "largest_splitting_in_those_filled_states_eV": 0.141, "is_clearly_below_other_sorts_of_order": false, "best_other_order_less_best_altermagnet_meV_per_magnetic_atom": 0.3}, "structure": {"cell": {"a": 9.114, "c": 11.065}, "sites": [["Ca", "6a", 0, 0, 0.25], ["Ca", "18e", 0.369, 0, 0.25], ["Co", "6b", 0, 0, 0], ["O", "36f", 0.0293, 0.1846, 0.4003]], "relaxed_in": "r²SCAN+U (U = 2.3 eV on Co)", "starting_structure": "a calculated one from the Alexandria database"}, "ground_state": {"method": "r²SCAN+U", "program": "dft", "energy_above_hull_meV_per_atom": 20, "magnetic_order": "antiferromagnetic"}, "notes_on_the_results": {"notes": ["In the calculated order, spins are opposed in all of the Co–Co pairs at 5.53 Å and in all at 5.58 Å. The real crystal's pattern can be another.", "It is an altermagnet, of g-wave type. No translation or inversion takes one spin's atoms to the other's, but a twofold rotation does. So the two spins' bands are split, with a sign that changes across four surfaces through Γ. Of the orders that were searched, the best that isn't an altermagnet lies within 0.5 meV per Co of it, which is too close to rank. That compares the best order of each sort on the structure and k-points of the search's rougher runs, and so leaves out what each gains by relaxing. An order that alternates from cell to cell is no altermagnet. For each of the 3 distinct ways to double the cell, the one that is most like this order was also run, with no atom moved from this order's own relaxed structure. The lowest of those, which alternates across the (101) planes, lies within 0.5 meV per Co of it, which is too close to rank. The energy that is given for the best other order counts the lowest of the doubled cells too.", "The splittings leave out spin–orbit coupling, and are between each band and the same band of the other spin at its k-point. The largest splitting found in the top 1 eV of the filled states is 0.14 eV, between −1.10 and −0.96 eV from the valence top, at a point near k = (0.4, 0.48, 0.22). Bands are paired in order of energy, which understates a splitting where they cross. Here k is in the reciprocal axes of the conventional cell."]}, "run_times": {"this_property": ["r²SCAN+U single point, 4 runs (spin-polarised): from 28 s (22 atoms, 96 k-points) to 76 s (44 atoms, 48 k-points) on 16 vCPUs (AMD EPYC), summing to 3.4 min."]}}